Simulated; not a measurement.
{"subject": "A step of wet etching: the Ge–O bond of Ge(OH)₃–OSi(OH)₃, attacked in water by HF with H₃O⁺, with 3 further water molecules", "context": "The cluster is a free molecule that stands for one site of SiGe's oxide, with no lattice to hold it. The etchant is met in acidified HF. Clusters and etchants are crossed systematically, so this needn't be a workable etch, and one step's rate isn't a film's etch rate.", "cluster_smiles": "O[Si](O)(O)[O:2][Ge:1]([OH])([OH])[OH]", "etchant_smiles": "[FH:3].[OH3+]", "numbered_atoms": "1 is the centre, 2 leaves it, and 3 or an atom like it attacks. Protons on N, O, S and halogens are free to move, so the names are of the starting forms.", "total_charge": 1, "method": {"search": "A learned potential (OrbMol-v2), with a correction for the solvent that we fitted to DFT, searched at random for the complexes, intermediates and saddles, with protons passing directly or by way of the other molecules. It kept only paths on which the named etchant breaks the named bond, though a water may bind the centre too, and which leave the cluster's other bonds whole. So an attack by another of the molecules, on another bond or on a capping group may be faster. Most of that search ran on a quicker network that we taught to copy the potential, which then refined the lowest. All structures are closed shells, so no path by way of radicals, or of the solid's own electrons and holes, was searched.", "structures_and_vibrations": "B3LYP-D4 in PySCF, in a C-PCM continuum of water with SMD's radii (but at least 2 Å for metals), then converged the lowest candidates, followed each saddle downhill to both its ends by relaxations in short steps, and gave the vibrations, by differences of its forces. Its basis is def2-SVP on H to F, and def2-TZVP on heavier atoms without the main groups' f functions, with diffuse functions on N, chalcogens and halogens. Every structure, vibration and energy here is from DFT or beyond. ", "energies": "Final energies are single points by PySCF, in the def2-TZVPD basis with density fitting, in SMD's continuum of water at 25 °C, with SMD18's radii for Br and I and at least 2 Å for each metal. Elements past Kr have def2's scalar-relativistic core potentials, and there is no other relativity, no spin–orbit coupling and no counterpoise correction. The second continuum is C-PCM, with 1.2 times the van der Waals radii (1.32 Å for H, and at least 2.4 Å for metals) and no surface tensions. The values in a vacuum are on the same structures. There most ions with two or more negative charges don't bind their last electrons, which only the basis holds in. CCSD(T) is a composite estimate of its basis limit in a vacuum, with ωB97M-V's solvation energy added: Hartree–Fock in quadruple zeta, MP2's correlation extrapolated from triple and quadruple zeta (both by PySCF), and Psi4's DLPNO-CCSD(T) less its local MP2 in triple zeta, with its normal cut-offs, but for a tight one on pairs and looser ones on triples. The bases are jun-cc-pV(n+d)Z for H, B to F and Al to Cl, cc-pwCVnZ for the d block, and aug-cc-pwCVnZ less its highest diffuse shell for the heavier p block, with core potentials from Cu on. The d block's outer cores and the heavier p block's d shells are correlated, and other cores are frozen. On 14 small reactions of ours, the local approximation was 0.014 eV (0.6% of their mean size) from canonical CCSD(T) on average, and at most 0.04 eV (3%), and bound every complex a little too weakly.", "charges_and_bond_orders": "Charges, Wiberg's bond orders (both in intrinsic atomic orbitals) and frontier levels are ωB97M-V's in SMD. Atoms are numbered by their lines in that point's own structure, and angles are in degrees.", "free_energies": "A free energy adds to each method's energy the zero-point and thermal terms of a rigid rotor and harmonic oscillator, with Grimme's free-rotor entropy for soft modes, at 1 mol/L. Each state is the lowest arrangement that was found for it, with no symmetry number or entropy of conformers, so values are for one bond. Changes of conformer and of hydrogen bonds, the moves of protons away from an intermediate's centre or within the reactants' and products' complexes, and a metal's uptake of water are all taken to be fast.", "barriers_and_rates": "The barrier is the largest rise in free energy along the path, from the separate reactants, their complex, or any intermediate that is reached before that rise's top. B3LYP-D4, with estimated thermal terms, judges which minima off the path are so reached. But where such a minimum seemed deep enough to raise the barrier, and its way in lay within about 30 kJ/mol of that top, ωB97M-V at 25 °C settles it for all methods. Every method's barrier is along the path that is lowest by ωB97M-V, which needn't be its own lowest. Rates are Eyring's, with no tunnelling or recrossing. The continuum is that of pure water at 25 °C at every temperature, which is a rough stand-in for a hot or concentrated bath, and its own entropy is counted in the energy. Bringing molecules together costs a gas's entropy here, so a barrier from the separate reactants probably grows too fast with temperature, by roughly 15 kJ/mol in 100 K, and these rates give no reliable activation energy."}, "known_errors": "These calculations missed their check against measurements, in every method. On 31 measured rates of molecules in water, ωB97M-V's barriers are 13 kJ/mol (17%) off on average, which is over a hundredfold in rate. It orders 49 of 53 clearly different pairs of molecules' rates rightly, but its differences are about as far off as the measured ones are large. Against 19 etch rates of Si, Ge and their compounds, each taken as one site's barrier, it's 27 kJ/mol (30%) off, and orders only 16 of 21 clear pairs rightly, so it doesn't predict selectivities. Its 22 activation energies are 30 kJ/mol (51%) too low on average. No molecule tested an oxidation, fluoride's attack on Si, or any bond of Si or Ge but Si–O, and nothing tested HfO₂, ZrO₂, a low-k film or any III–V compound but AlN. In our own tests, three new searches in place of the one, with an earlier and less thorough way of following them up, moved 102 barriers by 4 kJ/mol (6%) on average, 13 of them by over 10, and by at most 26. Converging and vibrating the structures again in a triple-zeta basis on every atom moved 21 smaller cases' barriers by 1.2 kJ/mol (1.4%) on average, and by at most 4. The forces leave out the grid's response. Adding it, on a finer grid, moved 34 structures' free energies by 0.3 kJ/mol on average (0.4% of a typical barrier), and by at most 3.", "separate_reactants": {"about": "The zero of every level is the cluster alone at 1 mol/L, and the etchant together with its waters at 1 mol/L, each in the continuum. That leaves out the coming together of HF and H₃O⁺ from a dilute bath, whose free energy is +21 kJ/mol by ωB97M-V at 1 mol/L, from three waters round each.", "cluster": {"centre": "Ge6", "centre's_charge": 1.81, "centre's_neighbours": [{"atoms": "Ge6–O5", "group": "O(Si), which leaves", "length_ang": 1.778, "bond_order": 0.7, "charge": -0.99, "hydrogen_bonds_accepted": 0}, {"atoms": "Ge6–O7", "group": "OH", "length_ang": 1.766, "bond_order": 0.79, "charge": -0.86, "hydrogen_bonds_accepted": 0, "angle_from_the_leaving_atom": 111}, {"atoms": "Ge6–O8", "group": "OH", "length_ang": 1.774, "bond_order": 0.78, "charge": -0.88, "hydrogen_bonds_accepted": 0, "angle_from_the_leaving_atom": 108}, {"atoms": "Ge6–O9", "group": "OH", "length_ang": 1.766, "bond_order": 0.79, "charge": -0.86, "hydrogen_bonds_accepted": 0, "angle_from_the_leaving_atom": 111}], "highest_filled_eV": -11.468, "lowest_empty_eV": 0.37}, "etchant_with_its_waters": {"molecules": "HF + H₃O⁺ + 3 H₂O", "highest_filled_eV": -12.274, "imaginary_modes_counted_as_real_per_cm": ["30i"]}}, "mechanism": "associative: the centre takes a new group, and the bond breaks afterwards", "lowest_path_found": [{"point": "the reactants' complex", "molecules": "GeSiH₆O₇ + HF + H₃O⁺ + 3 H₂O", "free_energy_at_25_C_kJ_per_mol": {"ωB97M-V": 24.5, "PBE0-D3(BJ)": 17.9, "r²SCAN-D4": 18.8, "ωB97M-V in C-PCM": 29.3}, "energy_without_thermal_terms_by_ωB97M-V_kJ_per_mol": -57.6, "centre": "Ge6", "centre's_charge": 1.82, "centre's_neighbours": [{"atoms": "Ge6–O5", "group": "O(Si), which leaves", "length_ang": 1.761, "bond_order": 0.72, "charge": -0.97, "hydrogen_bonds_accepted": 0}, {"atoms": "Ge6–O7", "group": "OH", "length_ang": 1.763, "bond_order": 0.8, "charge": -0.85, "hydrogen_bonds_accepted": 1, "angle_from_the_leaving_atom": 112}, {"atoms": "Ge6–O8", "group": "OH", "length_ang": 1.762, "bond_order": 0.81, "charge": -0.85, "hydrogen_bonds_accepted": 0, "angle_from_the_leaving_atom": 110}, {"atoms": "Ge6–O9", "group": "OH", "length_ang": 1.786, "bond_order": 0.73, "charge": -0.82, "hydrogen_bonds_accepted": 1, "angle_from_the_leaving_atom": 104}]}, {"point": "saddle 1", "what": "Between the two ends of its descents, Ge6–F10 forms and H18 moves from F10 to O14.", "unstable_mode_per_cm": "156i", "that_mode_mostly_changes": ["Ge6–F10", "F10–H18", "O14–H18"], "free_energy_at_25_C_kJ_per_mol": {"ωB97M-V": 30.8, "PBE0-D3(BJ)": 32.0, "r²SCAN-D4": 24.9, "ωB97M-V in C-PCM": 31.8}, "energy_without_thermal_terms_by_ωB97M-V_kJ_per_mol": -45.8, "centre": "Ge6", "centre's_charge": 1.79, "centre's_neighbours": [{"atoms": "Ge6–O5", "group": "O(Si), which leaves", "length_ang": 1.766, "bond_order": 0.71, "charge": -0.97, "hydrogen_bonds_accepted": 0}, {"atoms": "Ge6–O7", "group": "OH", "length_ang": 1.783, "bond_order": 0.75, "charge": -0.83, "hydrogen_bonds_accepted": 1, "angle_from_the_leaving_atom": 115}, {"atoms": "Ge6–O8", "group": "OH", "length_ang": 1.766, "bond_order": 0.81, "charge": -0.85, "hydrogen_bonds_accepted": 0, "angle_from_the_leaving_atom": 115}, {"atoms": "Ge6–O9", "group": "OH", "length_ang": 1.811, "bond_order": 0.68, "charge": -0.82, "hydrogen_bonds_accepted": 1, "angle_from_the_leaving_atom": 99}, {"atoms": "Ge6–F10", "group": "F", "length_ang": 2.405, "bond_order": 0.16, "charge": -0.6, "hydrogen_bonds_accepted": 1, "angle_from_the_leaving_atom": 84}], "other_changing_bonds": [{"atoms": "F10–H18", "length_ang": 1.19, "bond_order": 0.36}, {"atoms": "O14–H18", "length_ang": 1.161, "bond_order": 0.46}]}, {"point": "intermediate 1", "what": "an adduct", "molecules": "GeSiH₆O₇F⁻ + 2 H₃O⁺ + 2 H₂O", "free_energy_at_25_C_kJ_per_mol": {"ωB97M-V": 17.5, "PBE0-D3(BJ)": 20.8, "r²SCAN-D4": 12.6, "ωB97M-V in C-PCM": 21.2}, "energy_without_thermal_terms_by_ωB97M-V_kJ_per_mol": -69.6, "centre": "Ge6", "centre's_charge": 1.78, "centre's_neighbours": [{"atoms": "Ge6–O5", "group": "O(Si), which leaves", "length_ang": 1.896, "bond_order": 0.51, "charge": -0.98, "hydrogen_bonds_accepted": 1}, {"atoms": "Ge6–O7", "group": "OH", "length_ang": 1.792, "bond_order": 0.74, "charge": -0.88, "hydrogen_bonds_accepted": 0, "angle_from_the_leaving_atom": 89}, {"atoms": "Ge6–O8", "group": "OH", "length_ang": 1.804, "bond_order": 0.71, "charge": -0.85, "hydrogen_bonds_accepted": 1, "angle_from_the_leaving_atom": 91}, {"atoms": "Ge6–O9", "group": "OH", "length_ang": 1.821, "bond_order": 0.65, "charge": -0.81, "hydrogen_bonds_accepted": 1, "angle_from_the_leaving_atom": 89}, {"atoms": "Ge6–F10", "group": "F", "length_ang": 1.865, "bond_order": 0.49, "charge": -0.65, "hydrogen_bonds_accepted": 0, "angle_from_the_leaving_atom": 178}]}, {"point": "saddle 2", "what": "Between the two ends of its descents, H25 moves from O12 to O5.", "unstable_mode_per_cm": "490i", "that_mode_mostly_changes": ["O5–H25", "O12–H25"], "free_energy_at_25_C_kJ_per_mol": {"ωB97M-V": 20.4, "PBE0-D3(BJ)": 23.4, "r²SCAN-D4": 11.5, "ωB97M-V in C-PCM": 27.2}, "energy_without_thermal_terms_by_ωB97M-V_kJ_per_mol": -66.2, "centre": "Ge6", "centre's_charge": 1.78, "centre's_neighbours": [{"atoms": "Ge6–O5", "group": "O(Si), which leaves", "length_ang": 1.947, "bond_order": 0.45, "charge": -0.91, "hydrogen_bonds_accepted": 1}, {"atoms": "Ge6–O7", "group": "OH", "length_ang": 1.811, "bond_order": 0.69, "charge": -0.82, "hydrogen_bonds_accepted": 2, "angle_from_the_leaving_atom": 88}, {"atoms": "Ge6–O8", "group": "OH", "length_ang": 1.811, "bond_order": 0.68, "charge": -0.81, "hydrogen_bonds_accepted": 1, "angle_from_the_leaving_atom": 87}, {"atoms": "Ge6–O9", "group": "OH", "length_ang": 1.786, "bond_order": 0.77, "charge": -0.87, "hydrogen_bonds_accepted": 0, "angle_from_the_leaving_atom": 88}, {"atoms": "Ge6–F10", "group": "F", "length_ang": 1.847, "bond_order": 0.51, "charge": -0.63, "hydrogen_bonds_accepted": 0, "angle_from_the_leaving_atom": 179}], "other_changing_bonds": [{"atoms": "O5–H25", "length_ang": 1.239, "bond_order": 0.38}, {"atoms": "O12–H25", "length_ang": 1.183, "bond_order": 0.44}]}, {"point": "intermediate 2", "what": "an adduct", "molecules": "GeSiH₇O₇F + H₃O⁺ + 3 H₂O", "free_energy_at_25_C_kJ_per_mol": {"ωB97M-V": 15.3, "PBE0-D3(BJ)": 20.3, "r²SCAN-D4": 11.5, "ωB97M-V in C-PCM": 19.4}, "energy_without_thermal_terms_by_ωB97M-V_kJ_per_mol": -72.9, "centre": "Ge6", "centre's_charge": 1.8, "centre's_neighbours": [{"atoms": "Ge6–O5", "group": "OH(Si), which leaves", "length_ang": 2.054, "bond_order": 0.36, "charge": -0.85, "hydrogen_bonds_accepted": 0}, {"atoms": "Ge6–O7", "group": "OH", "length_ang": 1.776, "bond_order": 0.78, "charge": -0.86, "hydrogen_bonds_accepted": 0, "angle_from_the_leaving_atom": 89}, {"atoms": "Ge6–O8", "group": "OH", "length_ang": 1.802, "bond_order": 0.7, "charge": -0.81, "hydrogen_bonds_accepted": 1, "angle_from_the_leaving_atom": 85}, {"atoms": "Ge6–O9", "group": "OH", "length_ang": 1.801, "bond_order": 0.7, "charge": -0.82, "hydrogen_bonds_accepted": 2, "angle_from_the_leaving_atom": 85}, {"atoms": "Ge6–F10", "group": "F", "length_ang": 1.815, "bond_order": 0.54, "charge": -0.62, "hydrogen_bonds_accepted": 0, "angle_from_the_leaving_atom": 178}]}, {"point": "saddle 3", "what": "Between the two ends of its descents, Ge6–O5 breaks.", "unstable_mode_per_cm": "45i", "that_mode_mostly_changes": ["O5–Ge6"], "free_energy_at_25_C_kJ_per_mol": {"ωB97M-V": 21.6, "PBE0-D3(BJ)": 24.6, "r²SCAN-D4": 20.4, "ωB97M-V in C-PCM": 21.0}, "energy_without_thermal_terms_by_ωB97M-V_kJ_per_mol": -61.9, "centre": "Ge6", "centre's_charge": 1.85, "centre's_neighbours": [{"atoms": "Ge6–O5", "group": "OH(Si), which leaves", "length_ang": 2.762, "bond_order": 0.08, "charge": -0.9, "hydrogen_bonds_accepted": 0}, {"atoms": "Ge6–O7", "group": "OH", "length_ang": 1.762, "bond_order": 0.79, "charge": -0.83, "hydrogen_bonds_accepted": 1, "angle_from_the_leaving_atom": 82}, {"atoms": "Ge6–O8", "group": "OH", "length_ang": 1.76, "bond_order": 0.81, "charge": -0.85, "hydrogen_bonds_accepted": 0, "angle_from_the_leaving_atom": 72}, {"atoms": "Ge6–O9", "group": "OH", "length_ang": 1.779, "bond_order": 0.73, "charge": -0.81, "hydrogen_bonds_accepted": 1, "angle_from_the_leaving_atom": 79}, {"atoms": "Ge6–F10", "group": "F", "length_ang": 1.763, "bond_order": 0.62, "charge": -0.58, "hydrogen_bonds_accepted": 0, "angle_from_the_leaving_atom": 172}]}, {"point": "the products' complex", "molecules": "SiH₄O₄ + GeH₃O₃F + H₃O⁺ + 3 H₂O", "free_energy_at_25_C_kJ_per_mol": {"ωB97M-V": 18.3, "PBE0-D3(BJ)": 15.2, "r²SCAN-D4": 14.3, "ωB97M-V in C-PCM": 26.9}, "energy_without_thermal_terms_by_ωB97M-V_kJ_per_mol": -65.5, "centre": "Ge6", "centre's_charge": 1.86, "centre's_neighbours": [{"atoms": "Ge6–O5", "group": "OH(Si), which leaves", "length_ang": 3.566, "bond_order": 0, "charge": -0.9, "hydrogen_bonds_accepted": 1}, {"atoms": "Ge6–O7", "group": "OH", "length_ang": 1.773, "bond_order": 0.76, "charge": -0.83, "hydrogen_bonds_accepted": 1}, {"atoms": "Ge6–O8", "group": "OH", "length_ang": 1.764, "bond_order": 0.78, "charge": -0.83, "hydrogen_bonds_accepted": 1}, {"atoms": "Ge6–O9", "group": "OH", "length_ang": 1.751, "bond_order": 0.84, "charge": -0.86, "hydrogen_bonds_accepted": 0}, {"atoms": "Ge6–F10", "group": "F", "length_ang": 1.756, "bond_order": 0.64, "charge": -0.57, "hydrogen_bonds_accepted": 0}]}], "barrier": {"at_25_C_kJ_per_mol": {"ωB97M-V": 30.8, "PBE0-D3(BJ)": 32.0, "r²SCAN-D4": 26.1, "LC-ωPBE-D3(BJ)": 37.0, "ωB97M-V in C-PCM": 31.8}, "range_over_the_methods_kJ_per_mol": 10.9, "that_range_as_percent_of_ωB97M-V's_barrier": 35, "by_ωB97M-V_it_runs": "from the separate reactants to saddle 1", "its_parts_by_ωB97M-V_kJ_per_mol": {"energy_in_a_vacuum": -144.6, "the_continuum": 98.8, "zero_point_energy": 15.0, "thermal_enthalpy": -3.5, "minus_T_times_entropy": 65.0}, "the_same_rise_by_the_structures'_B3LYP-D4_kJ_per_mol": 18.7}, "rates": [{"celsius": 25, "barrier_by_ωB97M-V_kJ_per_mol": 30.8, "log10_of_the_rate_per_second_with_1_mol_per_L_of_etchant_with_its_parts_together": {"ωB97M-V": 7.4, "PBE0-D3(BJ)": 7.2, "r²SCAN-D4": 8.2, "LC-ωPBE-D3(BJ)": 6.3, "ωB97M-V in C-PCM": 7.2}}, {"celsius": 80, "barrier_by_ωB97M-V_kJ_per_mol": 42.9, "log10_of_the_rate_per_second_with_1_mol_per_L_of_etchant_with_its_parts_together": {"ωB97M-V": 6.5, "PBE0-D3(BJ)": 6.3, "r²SCAN-D4": 7.4, "LC-ωPBE-D3(BJ)": 5.6, "ωB97M-V in C-PCM": 6.4}}], "another_path": {"mechanism": "associative: the centre takes a new group, and the bond breaks afterwards", "points": ["the reactants' complex", {"point": "saddle 4", "what": "Between the two ends of its descents, Ge6–F10 forms, H18 moves from F10 to O14 and H23 moves from O11 to O7.", "unstable_mode_per_cm": "170i", "that_mode_mostly_changes": ["Ge6–F10", "F10–H18", "O14–H18"], "free_energy_at_25_C_kJ_per_mol": {"ωB97M-V": 33.3, "PBE0-D3(BJ)": 35.4, "r²SCAN-D4": 27.8, "ωB97M-V in C-PCM": 39.3}, "energy_without_thermal_terms_by_ωB97M-V_kJ_per_mol": -49.1, "centre": "Ge6", "centre's_charge": 1.78, "centre's_neighbours": [{"atoms": "Ge6–O5", "group": "O(Si), which leaves", "length_ang": 1.767, "bond_order": 0.72, "charge": -0.97, "hydrogen_bonds_accepted": 0}, {"atoms": "Ge6–O7", "group": "OH", "length_ang": 1.817, "bond_order": 0.67, "charge": -0.82, "hydrogen_bonds_accepted": 1, "angle_from_the_leaving_atom": 99}, {"atoms": "Ge6–O8", "group": "OH", "length_ang": 1.765, "bond_order": 0.81, "charge": -0.85, "hydrogen_bonds_accepted": 0, "angle_from_the_leaving_atom": 115}, {"atoms": "Ge6–O9", "group": "OH", "length_ang": 1.786, "bond_order": 0.74, "charge": -0.83, "hydrogen_bonds_accepted": 1, "angle_from_the_leaving_atom": 117}, {"atoms": "Ge6–F10", "group": "F", "length_ang": 2.385, "bond_order": 0.16, "charge": -0.59, "hydrogen_bonds_accepted": 1, "angle_from_the_leaving_atom": 83}], "other_changing_bonds": [{"atoms": "O7–H23", "length_ang": 1.544, "bond_order": 0.18}, {"atoms": "F10–H18", "length_ang": 1.17, "bond_order": 0.38}, {"atoms": "O11–H23", "length_ang": 1.033, "bond_order": 0.64}, {"atoms": "O14–H18", "length_ang": 1.182, "bond_order": 0.44}]}, {"point": "intermediate 3", "what": "an adduct", "molecules": "GeSiH₇O₇F + H₃O⁺ + 3 H₂O", "free_energy_at_25_C_kJ_per_mol": {"ωB97M-V": -2.2, "PBE0-D3(BJ)": 1.2, "r²SCAN-D4": -5.7, "ωB97M-V in C-PCM": 1.0}, "energy_without_thermal_terms_by_ωB97M-V_kJ_per_mol": -88.1, "centre": "Ge6", "centre's_charge": 1.81, "centre's_neighbours": [{"atoms": "Ge6–O5", "group": "O(Si), which leaves", "length_ang": 1.768, "bond_order": 0.7, "charge": -0.98, "hydrogen_bonds_accepted": 0}, {"atoms": "Ge6–O7", "group": "OH", "length_ang": 1.8, "bond_order": 0.7, "charge": -0.81, "hydrogen_bonds_accepted": 1, "angle_from_the_leaving_atom": 118}, {"atoms": "Ge6–O8", "group": "OH", "length_ang": 1.772, "bond_order": 0.79, "charge": -0.85, "hydrogen_bonds_accepted": 0, "angle_from_the_leaving_atom": 118}, {"atoms": "Ge6–O9", "group": "OH₂", "length_ang": 2.048, "bond_order": 0.37, "charge": -0.69, "hydrogen_bonds_accepted": 0, "angle_from_the_leaving_atom": 86}, {"atoms": "Ge6–F10", "group": "F", "length_ang": 1.835, "bond_order": 0.51, "charge": -0.59, "hydrogen_bonds_accepted": 1, "angle_from_the_leaving_atom": 96}]}, {"point": "saddle 5", "what": "Between the two ends of its descents, H23 moves from O7 to O11.", "unstable_mode_per_cm": "416i", "that_mode_mostly_changes": ["O7–H23", "O11–H23"], "free_energy_at_25_C_kJ_per_mol": {"ωB97M-V": 14.5, "PBE0-D3(BJ)": 14.5, "r²SCAN-D4": 5.5, "ωB97M-V in C-PCM": 18.2}, "energy_without_thermal_terms_by_ωB97M-V_kJ_per_mol": -59.1, "note": "By ωB97M-V, with the thermal terms, it lies under a neighbouring minimum, and so is no barrier from that side.", "centre": "Ge6", "centre's_charge": 1.8, "centre's_neighbours": [{"atoms": "Ge6–O5", "group": "O(Si), which leaves", "length_ang": 1.793, "bond_order": 0.66, "charge": -0.98, "hydrogen_bonds_accepted": 0}, {"atoms": "Ge6–O7", "group": "OH", "length_ang": 1.914, "bond_order": 0.51, "charge": -0.77, "hydrogen_bonds_accepted": 1, "angle_from_the_leaving_atom": 95}, {"atoms": "Ge6–O8", "group": "OH", "length_ang": 1.819, "bond_order": 0.68, "charge": -0.81, "hydrogen_bonds_accepted": 1, "angle_from_the_leaving_atom": 116}, {"atoms": "Ge6–O9", "group": "OH", "length_ang": 1.798, "bond_order": 0.73, "charge": -0.83, "hydrogen_bonds_accepted": 1, "angle_from_the_leaving_atom": 117}, {"atoms": "Ge6–F10", "group": "F", "length_ang": 1.846, "bond_order": 0.51, "charge": -0.64, "hydrogen_bonds_accepted": 0, "angle_from_the_leaving_atom": 91}], "other_changing_bonds": [{"atoms": "O7–H23", "length_ang": 1.252, "bond_order": 0.38}, {"atoms": "O11–H23", "length_ang": 1.168, "bond_order": 0.46}]}, "intermediate 1", "saddle 2", "intermediate 2", "saddle 3", "the products' complex"], "barrier_at_25_C_kJ_per_mol": {"ωB97M-V": 33.3, "PBE0-D3(BJ)": 35.4, "r²SCAN-D4": 27.8, "LC-ωPBE-D3(BJ)": 41.4, "ωB97M-V in C-PCM": 39.3}}, "net_reaction": {"about": "That bond's reaction with the neutral reagent, between separate molecules in the continuum with no explicit water, each at 1 mol/L but for water, which is pure. Against eight measured equilibria, ωB97M-V's net reactions are 28 kJ/mol (109%) too favourable for the four in which HF replaces a borate's OH, and 6 (47%) off on average for the rest. Against the NBS tables (Wagman et al., J. Phys. Chem. Ref. Data 11, Suppl. 2, 1982), ωB97M-V in SMD hydrates a lone HF 14 kJ/mol (43%) too weakly, and a water 4 kJ/mol (16%) too strongly, which by itself makes the side with HF too high.", "smiles": "F + O[Si](O)(O)[O][Ge]([OH])([OH])[OH] >> O[Si](O)(O)O + [OH][Ge]([OH])([OH])[F]", "free_energy_at_25_C_kJ_per_mol": {"ωB97M-V": -26.5, "PBE0-D3(BJ)": -24.8, "r²SCAN-D4": -28.9, "CCSD(T)": -22.8, "ωB97M-V in C-PCM": -19.1}, "energy_without_thermal_terms_by_ωB97M-V_kJ_per_mol": -12.9}, "starts_in_the_search": 10412, "series": ["Ge(OH)₃ bound to a bridge or a halogen, in which what changes is the group that leaves", "M(OH)₃–OSi(OH)₃, in which what changes is the element M", "Ge(OH)₃–OSi(OH)₃ with each etchant"], "structures_ang": {"the separate cluster": ["O -1.145 -2.128 1.413", "Si -1.057 -1.070 0.176", "O -1.790 -1.889 -1.027", "O -1.764 0.378 0.505", "O 0.479 -0.674 -0.190", "Ge 1.446 0.813 -0.302", "O 2.186 0.956 -1.899", "O 0.400 2.188 0.100", "O 2.875 0.705 0.730", "H -0.761 -1.883 2.269", "H -1.854 -1.479 -1.903", "H -2.700 0.430 0.749", "H 1.532 1.091 -2.604", "H -0.502 1.864 0.307", "H 2.654 0.698 1.676"], "the reactants' complex": ["O -1.538 0.745 -2.157", "Si -1.219 2.053 -1.201", "O -2.160 2.079 0.139", "O -1.490 3.445 -1.995", "O 0.306 1.881 -0.720", "Ge 1.605 0.999 0.078", "O 1.173 0.523 1.719", "O 3.023 2.028 0.260", "O 1.919 -0.379 -1.014", "F 3.166 -2.447 0.183", "O -0.314 -1.526 -1.643", "O 1.513 -2.247 1.902", "O -0.997 -2.239 0.706", "O -1.479 0.113 1.949", "H -2.372 0.697 -2.652", "H -3.094 2.335 0.074", "H -1.115 3.583 -2.879", "H 2.451 -2.411 0.945", "H 3.482 2.186 -0.583", "H 2.503 -1.073 -0.619", "H -1.890 0.172 2.825", "H -0.866 -0.722 -1.893", "H -0.652 -1.853 -0.721", "H 0.616 -1.146 -1.465", "H 1.489 -1.269 2.025", "H 0.632 -2.441 1.501", "H -1.693 -2.909 0.803", "H -1.310 -1.427 1.184", "H 0.189 0.421 1.847", "H -1.879 0.827 1.402"], "saddle 1": ["O -0.702 1.460 2.471", "Si -0.873 0.843 0.981", "O -0.210 1.826 -0.167", "O -2.474 0.586 0.710", "O -0.115 -0.573 0.827", "Ge 0.443 -1.820 -0.293", "O 0.698 -1.260 -1.966", "O 1.483 -3.050 0.431", "O -1.104 -2.743 -0.478", "F 2.561 -0.694 -0.119", "O -2.976 -1.155 -1.245", "O 1.972 2.013 2.893", "O -1.562 -0.119 -3.061", "O 2.472 1.620 0.286", "H 0.214 1.716 2.739", "H -0.572 2.716 -0.301", "H -3.133 1.263 0.932", "H 2.548 0.476 0.103", "H 2.377 -2.686 0.552", "H -1.008 -3.562 -0.992", "H 2.434 1.782 1.272", "H -2.481 -0.710 -2.052", "H -2.329 -1.889 -0.945", "H -2.946 -0.479 -0.506", "H 2.198 2.896 3.231", "H 2.397 1.390 3.505", "H -1.726 -0.456 -3.956", "H -0.689 -0.491 -2.786", "H 1.535 -0.769 -2.028", "H 1.570 1.869 -0.040"], "intermediate 1": ["O -1.081 -1.859 0.806", "Si -1.058 -0.402 1.608", "O -2.526 -0.026 2.206", "O -0.049 -0.477 2.882", "O -0.554 0.640 0.466", "Ge -1.405 1.855 -0.716", "O -0.151 3.074 -0.325", "O -2.942 1.733 0.220", "O -1.101 0.685 -2.078", "F -2.218 3.011 -1.933", "O 2.675 -0.510 2.266", "O 2.104 -1.593 -1.818", "O -0.532 -1.736 -1.735", "O 1.953 0.365 -0.072", "H -1.301 -2.680 1.272", "H -2.999 0.615 1.625", "H 0.917 -0.574 2.728", "H -0.306 3.879 -0.846", "H -3.647 2.260 -0.187", "H -0.794 -0.744 -1.926", "H 3.208 0.091 2.813", "H 3.146 -1.360 2.275", "H 0.948 0.501 0.095", "H -1.483 0.991 -2.916", "H 2.602 -2.372 -1.515", "H 2.479 -1.361 -2.685", "H 0.470 -1.776 -1.812", "H -0.755 -1.891 -0.759", "H 2.058 -0.377 -0.749", "H 2.345 0.039 0.807"], "saddle 2": ["O -1.185 2.871 -0.999", "Si -0.860 1.749 0.133", "O 0.665 2.133 0.599", "O -1.952 1.805 1.340", "O -0.855 0.228 -0.521", "Ge -1.472 -1.494 0.146", "O -1.347 -0.831 1.827", "O 0.032 -2.208 -0.565", "O -2.946 -1.288 -0.841", "F -2.013 -3.145 0.773", "O 2.217 -1.095 0.200", "O 0.345 0.101 -2.618", "O 1.234 0.018 2.303", "O 2.458 1.030 -1.304", "H -2.045 2.862 -1.445", "H 1.027 1.555 1.309", "H -2.013 0.966 1.844", "H -1.712 -1.457 2.475", "H 0.048 -3.170 -0.433", "H 2.407 -0.314 -0.416", "H -3.525 -2.061 -0.739", "H 1.925 -0.687 1.090", "H -0.043 0.700 -3.280", "H 1.379 -1.568 -0.158", "H -0.282 0.144 -1.616", "H 1.235 0.475 -2.366", "H 1.626 -0.041 3.188", "H 0.327 -0.369 2.357", "H 3.306 1.413 -1.577", "H 2.022 1.678 -0.707"], "intermediate 2": ["O 0.815 2.001 0.748", "Si -0.762 1.810 0.377", "O -1.767 1.791 1.652", "O -1.075 3.047 -0.622", "O -0.955 0.345 -0.415", "Ge -1.607 -1.503 0.199", "O -3.170 -1.191 -0.585", "O -0.217 -2.128 -0.763", "O -1.259 -0.914 1.865", "F -2.132 -3.152 0.745", "O 2.119 -1.209 -0.126", "O 0.072 0.387 -2.726", "O 1.417 -0.276 2.173", "O 2.411 1.027 -1.393", "H 1.189 1.327 1.363", "H -1.831 0.918 2.093", "H -1.962 3.160 -0.995", "H -3.191 -0.314 -1.001", "H -0.221 -3.100 -0.775", "H 2.306 -0.370 -0.673", "H -1.603 -1.535 2.529", "H 1.943 -0.887 0.827", "H 1.007 0.596 -2.505", "H 1.228 -1.590 -0.440", "H -0.559 0.313 -1.382", "H 0.090 -0.500 -3.120", "H 1.892 -0.439 3.003", "H 0.498 -0.615 2.287", "H 3.287 1.375 -1.625", "H 2.036 1.627 -0.713"], "saddle 3": ["O 0.723 2.037 0.285", "Si -0.794 1.845 -0.301", "O -1.921 1.867 0.898", "O -0.934 3.066 -1.370", "O -1.057 0.367 -0.934", "Ge -1.754 -1.808 0.619", "O -1.497 -0.650 1.922", "O -3.055 -1.502 -0.527", "O -0.200 -2.360 -0.048", "F -2.363 -3.239 1.450", "O 2.087 -1.268 0.562", "O 0.581 -0.442 -2.833", "O 1.071 0.240 2.369", "O 2.588 0.553 -1.186", "H 0.935 1.523 1.100", "H -1.994 2.639 1.479", "H -1.720 3.113 -1.936", "H -1.836 0.252 1.702", "H -2.807 -0.719 -1.054", "H 2.355 -0.601 -0.167", "H -0.202 -3.300 -0.299", "H 1.797 -0.698 1.361", "H 1.428 -0.165 -2.418", "H 1.238 -1.729 0.264", "H -0.463 0.027 -1.671", "H 0.628 -1.409 -2.883", "H 1.405 0.355 3.272", "H 0.166 -0.148 2.435", "H 3.496 0.863 -1.329", "H 2.095 1.291 -0.761"], "the products' complex": ["O -1.216 3.408 -1.061", "Si -1.136 2.058 -0.142", "O 0.420 1.904 0.347", "O -2.178 2.050 1.119", "O -1.653 0.810 -1.056", "Ge -1.284 -2.388 0.479", "O -0.754 -1.971 2.119", "O 0.169 -2.342 -0.520", "O -2.675 -1.516 -0.131", "F -1.819 -4.058 0.550", "O 2.326 -1.148 0.367", "O 0.135 -0.557 -2.505", "O 1.053 0.064 2.243", "O 2.260 0.763 -1.347", "H -0.793 4.223 -0.752", "H 0.621 1.289 1.098", "H -2.134 2.762 1.775", "H -1.466 -2.021 2.780", "H 0.074 -1.777 -1.341", "H 2.427 -0.414 -0.342", "H -2.412 -0.611 -0.447", "H 1.961 -0.668 1.192", "H 0.068 -0.730 -3.457", "H 1.546 -1.712 0.051", "H -1.021 0.378 -1.692", "H 0.991 -0.094 -2.354", "H 1.402 0.271 3.124", "H 0.339 -0.610 2.361", "H 3.045 1.254 -1.637", "H 1.703 1.383 -0.819"], "saddle 4": ["O -0.406 1.748 0.175", "Si -1.108 0.509 0.989", "O -2.675 0.415 0.482", "O -1.075 0.796 2.578", "O -0.333 -0.881 0.635", "Ge 0.438 -1.747 -0.698", "O -1.057 -2.358 -1.531", "O 1.225 -3.257 -0.234", "O 1.118 -0.755 -2.020", "F 2.437 -0.910 0.299", "O -2.626 -0.413 -2.101", "O 1.451 1.212 3.559", "O -0.689 1.216 -2.539", "O 2.249 1.326 1.002", "H -0.473 1.745 -0.810", "H -3.316 -0.086 1.011", "H -0.201 0.921 3.024", "H 2.361 0.200 0.661", "H 2.076 -3.075 0.199", "H 1.992 -0.412 -1.767", "H 2.077 1.334 1.986", "H -1.944 0.282 -2.428", "H -2.067 -1.269 -1.953", "H -2.869 -0.108 -1.181", "H 1.554 2.009 4.105", "H 1.831 0.489 4.084", "H -0.587 1.797 -3.309", "H 0.066 0.576 -2.547", "H -0.870 -2.974 -2.259", "H 1.420 1.671 0.589"], "intermediate 3": ["O -0.130 1.633 1.914", "Si -0.705 0.099 1.750", "O 0.585 -0.900 1.804", "O -1.821 -0.276 2.884", "O -1.498 0.082 0.344", "Ge -1.464 -0.543 -1.310", "O 0.138 -0.725 -2.110", "O -2.999 -0.718 -2.177", "O -1.401 1.414 -1.912", "F -1.512 -2.313 -0.831", "O 2.953 -0.074 0.760", "O 0.163 -3.390 1.037", "O 0.374 2.766 -0.500", "O 2.013 0.928 -1.353", "H 0.414 1.871 2.680", "H 0.452 -1.873 1.599", "H -1.543 -0.378 3.807", "H 0.442 -1.648 -2.071", "H -3.322 0.129 -2.525", "H 2.445 0.503 -0.500", "H -1.202 1.543 -2.855", "H 3.533 -0.836 0.602", "H -0.487 -3.172 0.336", "H 2.142 -0.436 1.200", "H 0.215 2.540 0.450", "H -0.317 -3.949 1.667", "H -0.761 1.997 -1.399", "H 0.490 3.727 -0.561", "H 1.480 1.729 -1.041", "H 1.322 0.267 -1.690"], "saddle 5": ["O -1.864 1.820 1.024", "Si -0.444 1.144 1.498", "O -0.658 -0.405 2.038", "O 0.133 2.098 2.686", "O 0.528 1.055 0.226", "Ge 0.895 0.152 -1.279", "O -0.857 -0.597 -1.462", "O 1.510 -1.545 -1.053", "O 0.595 1.007 -2.832", "F 2.636 0.767 -1.260", "O -2.723 0.939 -1.398", "O 2.422 -3.183 2.739", "O -1.707 2.446 -3.268", "O 0.545 -2.547 1.119", "H -2.497 2.138 1.686", "H -1.193 -0.573 2.830", "H 0.906 1.815 3.199", "H 0.068 -1.750 1.512", "H 2.481 -1.543 -1.002", "H 1.387 1.507 -3.088", "H 1.309 -2.807 1.757", "H -2.454 1.616 -2.101", "H -1.853 0.161 -1.437", "H -2.590 1.380 -0.521", "H 2.616 -4.135 2.731", "H 3.264 -2.753 2.513", "H -0.827 2.010 -3.159", "H -1.565 3.376 -3.033", "H -1.020 -1.375 -0.907", "H 0.958 -2.221 0.242"]}, "run_times": ["search by a learned potential (OrbMol-v2) plus a model of solvation (30 atoms): 798 s on 32 vCPUs (Intel Xeon).", "convergence of saddles, with the descents to their ends, by B3LYP-D4 in C-PCM water, in PySCF, 5 runs (30 atoms): 681 to 1,167 s each on 16 vCPUs (AMD EPYC, Intel Xeon).", "relaxation of the lowest candidates by B3LYP-D4 in C-PCM water, in PySCF, 5 runs (30 atoms): 414 to 769 s each on 16 vCPUs (AMD EPYC, Intel Xeon).", "vibrations by B3LYP-D4 in C-PCM water, in PySCF, 10 runs (30 atoms): 811 to 1,069 s each on 32 vCPUs (AMD EPYC, Intel Xeon).", "search by a learned potential (OrbMol-v2) plus a model of solvation, 2 runs (15 atoms): 124 to 392 s each on 16 vCPUs (AMD EPYC).", "relaxation of the lowest candidates by B3LYP-D4 in C-PCM water, in PySCF (15 atoms): 271 s on 8 vCPUs (AMD EPYC).", "vibrations by B3LYP-D4 in C-PCM water, in PySCF (15 atoms): 193 s on 16 vCPUs (AMD EPYC).", "relaxation of the lowest candidates by B3LYP-D4 in C-PCM water, in PySCF, 4 runs (2 to 15 atoms): 12 to 165 s each on 4 vCPUs (AMD EPYC, Intel Xeon).", "vibrations by B3LYP-D4 in C-PCM water, in PySCF, 4 runs (2 to 15 atoms): 7 to 311 s each on 4 vCPUs (AMD EPYC).", "search by a learned potential (OrbMol-v2) plus a model of solvation, 3 runs (2 to 9 atoms): 11 to 208 s each on 4 vCPUs (AMD EPYC).", "def2-TZVPD single points in PySCF, in four functionals in SMD water, and in ωB97M-V also in C-PCM and a vacuum, 10 runs (30 atoms): 640 to 1,152 s each on 8 vCPUs (AMD EPYC).", "def2-TZVPD single points in PySCF, in four functionals in SMD water, and in ωB97M-V also in C-PCM and a vacuum, 5 runs (2 to 15 atoms): 11 to 352 s each on 4 vCPUs (AMD EPYC, Intel Xeon)."]}